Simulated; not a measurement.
{"formula": "Ba2CaRuO6", "space_group": "Fm-3m", "property": "Mössbauer parameters", "of": {"nucleus": "99Ru"}, "method": {"name": "r²SCAN", "program": "dft", "known_error": "In our tests its isomer shifts missed 11 measured ones by 0.06 mm/s on average, of a range of 1.9."}, "notes": ["The parameters are for atoms at rest. Velocities are for the γ ray of 89.4 keV.", "The hyperfine field rests on the calculated magnetic order, leaves out its orbital and dipolar parts, which can be as large, and isn't given as a value. In our tests on two oxides, with parallel spins, it was 0.9 and 2.9 times the measured one.", "The isomer shift is against Ru metal, from the density at the nucleus by a straight line that is fitted to the measured shifts of 11 sites. Four of those are complex ions, which we calculated in salts of our own choice.", "The remaining notes are on the crystal's structure and ground state.", "Without a U, r²SCAN can turn an insulating oxide or halide with moments into a metal.", "r²SCAN can give a metal moments that are too large, or that the real one lacks, and can choose the wrong order."], "caution": "The crystal's structure or ground state is in some doubt; see the notes after the results.", "values": {"sites": {"Ru": {"isomer_shift_mm_per_s": 0.35, "quadrupole_coupling_mm_per_s": 0, "contact_hyperfine_field_T": null}}}, "structure": {"cell": {"a": 8.343}, "sites": [["Ba", "8c", 0.25, 0.25, 0.25], ["Ca", "4a", 0, 0, 0], ["Ru", "4b", 0.5, 0.5, 0.5], ["O", "24e", 0.2707, 0, 0]], "relaxed_in": "r²SCAN", "starting_structure": "a calculated one from the Open Quantum Materials Database"}, "ground_state": {"method": "r²SCAN", "program": "dft", "energy_above_hull_meV_per_atom": 0, "magnetic_order": "ferromagnetic"}, "notes_on_the_results": {"notes": ["At Ru the calculation gives a contact hyperfine field of −36.0 T, counted as positive along the crystal's net spin moment.", "By Löwdin's projections, Ru's d orbitals hold 5.89 electrons. These counts move charge from anions to cations, so they compare only between sites with like neighbours, and to about 0.03 electron.", "The remaining notes are on the crystal's structure and ground state.", "The crystal's relaxation began in space group I4/m with 10 atoms in the primitive cell, and ended within 0.03 Å of the higher symmetry of space group Fm-3m.", "The Ru ions lie on a symmetry axis and, by a rough count from the net moment, may have their d level partly filled. Uniform strains that split it led to no clearly lower state, but no run started from a Jahn–Teller distortion that alternates from ion to ion. So r²SCAN could have missed a gap that needs such a distortion, or an order of the orbitals or charges.", "The ground state leaves out spin–orbit coupling, which is strong on Ru, and can change or remove the moments, and with them the order and any gap."]}, "run_times": {"this_property": ["r²SCAN single point with electric field gradients, 2 runs (10 atoms, spin-polarised): 43 s (11×11×11 k-mesh) and 67 s (14×14×14 k-mesh) on 16 vCPUs (AMD EPYC).", "r²SCAN single point (10 atoms, 576 k-points, spin-polarised): 21 s on 16 vCPUs (AMD EPYC).", "Together these used 35 vCPU-minutes."]}}